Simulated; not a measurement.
{"formula": "Ti4NbAl3", "space_group": "P4/mmm", "property": "orbital make-up of the electronic states", "method": {"name": "r²SCAN, with Löwdin's projections of the states", "program": "our DFT code", "known_error": "In our tests on 61 crystals, our DFT code and VASP agreed within 0.05 eV on a centre and 1 point on a share nine times in ten, but another choice of orbitals often changes a share by 10 to 60% of itself, and typically moves a centre by 0.1 eV, or by 0.3 for an early metal's d and 0.7 for a metal's p."}, "notes": ["Our DFT code projects the states on free atoms' orbitals, made orthogonal by Löwdin's method, and our own script averages over energy, so counts and shares are approximate.", "A shell's centre is the mean energy of the middle 80% of its filled states, over all its element's atoms, and its marks are the means around their 10% and 90% points. Its count includes its share of the bonds, so a formally empty shell has one too.", "Energies are from the Fermi level, and states are counted down to −17 eV. A shell may have gaps between its marks, so its centre is a mean and needn't be a level. Weight in a distant band can pull a mark far out, and the centre too.", "Densities of states are of both spins, and are converged to about 5%, except beside narrow peaks and in dips. Those at the Fermi level are averaged over about 0.1 eV, so beside a steep edge they take in its tail.", "The rest of the states lies in shells that aren't named, such as most elements' outer s, or in no orbital, as between the atoms. Most metals' empty p shells aren't projected on, so their neighbours' counts and shares take in part of that weight."], "structure": {"cell": {"a": 4.327, "c": 7}, "sites": [["Ti", "4i", 0, 0.5, 0.2473], ["Nb", "1a", 0, 0, 0], ["Al", "1b", 0, 0, 0.5], ["Al", "1c", 0.5, 0.5, 0], ["Al", "1d", 0.5, 0.5, 0.5]], "relaxed_in": "r²SCAN", "starting_structure": "a calculated one from the Alexandria database"}, "values": {"filled_shells": {"Ti 3d": {"electrons_per_atom": 2.9, "centre_eV": -1.52, "lower_mark_eV": -3.8, "upper_mark_eV": -0.3}, "Nb 4d": {"electrons_per_atom": 4.5, "centre_eV": -1.64, "lower_mark_eV": -3.7, "upper_mark_eV": -0.5}, "Al 3p": {"electrons_per_atom": 2.5, "centre_eV": -2.77, "lower_mark_eV": -5.8, "upper_mark_eV": -0.9}}, "states_at_the_fermi_level_per_eV_per_atom": 0.45, "mean_states_per_eV_per_atom_in_ranges_from_the_fermi_level": {"−1.5 to 0 eV": 0.93, "−0.3 to 0 eV": 0.57, "0 to 0.3 eV": 0.53, "0 to 1.5 eV": 1.08}, "shares_at_the_fermi_level_percent": {"Ti 3d": 78, "Nb 4d": 10, "Al 3p": 6, "the rest": 6}, "states_at_the_fermi_level_per_eV_per_atom_of_its_element": {"Ti 3d": 0.71, "Nb 4d": 0.38, "Al 3p": 0.069}}, "ground_state": {"method": "r²SCAN", "program": "our DFT code", "energy_above_hull_meV_per_atom": 25, "magnetic_order": "none"}, "notes_on_the_results": {"notes": ["Within 1.5 eV of the Fermi level the density of states, per eV and atom and averaged over about 0.1 eV, is highest (1.56) at +1.40 eV. Within 1.5 eV of the Fermi level it is lowest (0.45) at the Fermi level."]}, "run_times": {"this_property": ["Our DFT code, r²SCAN single point with density of states (8 atoms, 320 k-points, 2,250-point k-mesh for the density of states): 11 s on 16 vCPUs (AMD EPYC)."]}}